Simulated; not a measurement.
{"property": "core-level binding energies and their shifts (XPS)", "surface": "bare Ti(0001)", "species": "EtOH (ethanol), after a reaction on the surface. It is split into C2H5O (bonded to the surface's Ti) and H (bonded to the surface's Ti). Within the adsorbate 1 O–H bond opened.", "structure_from": "r²SCAN+rVV10 in our DFT code relaxed it, after a search with a learned potential. That search was for the whole adsorbate and met this product on the way, so other products may lie lower, and the barrier to it wasn't calculated. In that functional it lies at -3.82 eV from the clean slab and the free adsorbate.", "series": ["Core levels of the products of the adsorption of water and the alcohols, ROH, on bare Ti(0001), changing the group R", "Core levels of the products of the adsorption of ethyl compounds, EtX, on bare Ti(0001), changing the head group X", "Core levels of the products of the adsorption of EtOH on the close-packed faces of bare metals, changing the metal"], "slab": "The slab was cut from the bulk crystal, with 4 atomic layers. The lowest 2 are held at the bulk's places. Here its cell has 64 Ti, 2 C, O and 6 H in all, on 1.19 nm², which makes 0.84 of the added species per nm². This slab's lowest state is magnetic in r²SCAN+rVV10, and more weakly so in RPBE, which wasn't checked against a measurement.", "definition": "A binding energy is the energy that takes one electron out of that atom's core shell, with the other electrons relaxed and the nuclei held, as in the main line of an X-ray photoelectron spectrum (XPS). It counts from the Fermi level. For a shift from a gas, the clean face's work function is added. A shift is this line less the other, so that a positive one is a higher binding energy. Its initial-state part is the change in the depth of the shell's Kohn–Sham level without a hole, and its final-state part is the rest, which is negative where the hole is better screened. Satellites, multiplets and vibrations are left out.", "method": "Plane-wave PAW DFT in VASP 6.6.1, in r²SCAN, RPBE and PBEsol, all on that one structure, with a cutoff of 450 eV, real-space projectors, Gaussian smearing of 0.15 eV, a Γ-centred 3×3 mesh, and the Coulomb kernel cut off across the vacuum. The PAW files are Ti_sv, C, O and H. Each energy is the difference of two self-consistent total energies, with and without the hole (ΔSCF). The hole is spherical and has no spin, and the rest of the core is frozen. The runs have no spin. The electron goes to the Fermi level. Our own classical correction, for a charge and its mirror image with the calculated dipole, takes out the repulsion of the hole's periodic images. Charges are Bader's, from critic2, and count the hole's own. They're only a rough guide to a shift, since a hole makes its atom's basin swell, and the border between two atoms of one element moves easily. So a species' gain of Bader electrons overstates what the hole draws from the slab, most of all where its atom is bonded to the surface. A bond here is a distance within about 0.4 Å of the sum of two covalent radii.", "scale": "The calculation gives only differences, so each functional is made to match one measured line of each element, which no shift depends on: O 1s at 539.9 eV in H2O gas (as given by Ozaki et al., 2016); C 1s at 290.84 eV in CH4 gas (as given by Wang and Chong, 2025); Ti 2p3/2 at 453.8 eV from the Fermi level in titanium (as given by the X-Ray Data Booklet).", "known_errors": "Our lab check was on faces of metals, clean and with atoms or small molecules. r²SCAN missed 19 measured shifts of the substrate's own top atoms by 0.07 eV on average, or 20% of their mean size (RPBE by 0.06 eV and PBEsol by 0.06 eV), and by 0.1 at most, and had the right sign in 15 of the 15 of 0.2 eV or more. It missed 34 binding energies by 0.20 eV on average, or 0.05% (RPBE by 0.26 eV and PBEsol by 0.27 eV), and by 0.7 at most. In a change of those from one species or surface to another it missed by 0.29 eV, or 23% of the changes' mean size. That met our own marks. It had no case like this one, with such a species on this sort of substrate, so these values' errors may be larger. On the molecules by which we chose the PAW files, r²SCAN's shifts differed on average from those of all-electron PySCF, whose whole core relaxes, by 0.03 eV for O (2%; 8 molecules; 0.05 eV in the final-state part alone), 0.05 eV for C (1%; 10 molecules; 0.03 eV in the final-state part alone) and 0.09 eV for Ti (3%; 3 molecules; 0.10 eV in the final-state part alone). In tests on Al, Cu or Ru, a line moved by 0.02 eV on average and 0.07 at most with the holes twice as far apart, at the same coverage (6 holes, in PBEsol); by 0.01 eV on average and 0.02 at most with a finer k-mesh (6 holes, in PBEsol); by 0.04 eV on average and 0.14 at most with a cutoff of 600 eV and exact projectors (6 holes, in r²SCAN). At the top of a tall species the holes' distance moved one by 0.11 eV. No thicker slab of a metal was tested. No shift of a surface species from a free molecule was checked against measurements, and such a one also has the error of the face's vacuum level. The lines are for this coverage, and include the field of the species in the other cells. In three PBEsol tests outside metals, a quarter of the coverage moved a line by 0.14 to 0.37 eV, or 14 to 27% of the species' change to the vacuum level. A line also depends on its structure: bonds 0.02 Å shorter moved one molecule's Hf 4f by 0.22 eV.", "substrate": {"about": "Its own lines are of a hole in a supercell of 96 atoms of the bulk crystal, at the slab's calculated lattice. The scales' crystals have lattices of their own, so even a pure metal's line can differ a little from the one that sets its scale.", "binding_energy_eV": {"Ti 2p3/2": {"r²SCAN": 453.73, "RPBE": 453.73, "PBEsol": 453.73}}, "clean_face's_work_function_eV": {"r²SCAN": 4.56, "RPBE": 4.31, "PBEsol": 4.49}, "work_function_with_the_species_in_r²SCAN_eV": 3.93}, "lines": [{"line": "O 1s", "atom": "O1", "which_is": "O in C2H5O, bonded to C, and to 3 Ti of the surface", "atoms_like_it_with_itself": 1, "bond_lengths_ang": {"C": [1.45], "surface Ti": [1.99, 2.13, 2.14]}, "height_over_the_clean_face's_outermost_heavy_atom_ang": 1.3, "binding_energy_eV": {"r²SCAN": 532.33, "RPBE": 532.29, "PBEsol": 532.46}, "shifts": [{"from": "free EtOH's O bonded to H and C", "eV": {"r²SCAN": -1.87, "RPBE": -2.13, "PBEsol": -1.87}, "initial-state_part_in_r²SCAN_eV": 2.21, "final-state_part_in_r²SCAN_eV": -4.08}], "in_r²SCAN": {"bader_charge_without_and_with_the_hole_e": [-1.28, -0.8], "species'_gain_of_bader_electrons_with_the_hole": 0.41, "correction_for_the_hole's_images_already_included_eV": -0.01}}, {"line": "C 1s", "atom": "C2", "which_is": "C in C2H5O, bonded to 2 H, O and C", "atoms_like_it_with_itself": 1, "bond_lengths_ang": {"H": [1.09, 1.1], "O": [1.45], "C": [1.51]}, "height_over_the_clean_face's_outermost_heavy_atom_ang": 2.7, "binding_energy_eV": {"r²SCAN": 286.66, "RPBE": 286.59, "PBEsol": 286.58}, "shifts": [{"from": "free EtOH's C bonded to 2 H, O and C", "eV": {"r²SCAN": -1.12, "RPBE": -1.36, "PBEsol": -1.29}, "initial-state_part_in_r²SCAN_eV": 1.65, "final-state_part_in_r²SCAN_eV": -2.77}], "in_r²SCAN": {"bader_charge_without_and_with_the_hole_e": [0.4, -0.65], "species'_gain_of_bader_electrons_with_the_hole": 0.44, "correction_for_the_hole's_images_already_included_eV": -0.02}}, {"line": "C 1s", "atom": "C3", "which_is": "C in C2H5O, bonded to 3 H and C", "atoms_like_it_with_itself": 1, "bond_lengths_ang": {"H": [1.09, 1.09, 1.09], "C": [1.51]}, "height_over_the_clean_face's_outermost_heavy_atom_ang": 3.4, "binding_energy_eV": {"r²SCAN": 285.2, "RPBE": 285.22, "PBEsol": 285.15}, "shifts": [{"from": "free EtOH's C bonded to 3 H and C", "eV": {"r²SCAN": -0.98, "RPBE": -1.19, "PBEsol": -1.12}, "initial-state_part_in_r²SCAN_eV": 1.4, "final-state_part_in_r²SCAN_eV": -2.38}], "in_r²SCAN": {"bader_charge_without_and_with_the_hole_e": [-0.03, -1.16], "species'_gain_of_bader_electrons_with_the_hole": 0.35, "correction_for_the_hole's_images_already_included_eV": -0.06}}, {"line": "Ti 2p3/2", "atom": "Ti4", "which_is": "surface Ti bonded to H and 9 Ti, and to O of the species", "atoms_like_it_with_itself": 2, "bond_lengths_ang": {"H": [2.03], "Ti": "2.76 to 3.05", "species O": [2.14]}, "height_over_the_clean_face's_outermost_heavy_atom_ang": 0.1, "binding_energy_eV": {"r²SCAN": 453.91, "RPBE": 453.92, "PBEsol": 453.92}, "shifts": [{"from": "the substrate's own line", "eV": {"r²SCAN": 0.18, "RPBE": 0.18, "PBEsol": 0.18}, "initial-state_part_in_r²SCAN_eV": 0.37, "final-state_part_in_r²SCAN_eV": -0.19}], "in_r²SCAN": {"bader_charge_without_and_with_the_hole_e": [0.51, -0.18], "correction_for_the_hole's_images_already_included_eV": 0.0}}, {"line": "Ti 2p3/2", "atom": "Ti5", "which_is": "surface Ti bonded to H and 9 Ti", "atoms_like_it_with_itself": 1, "bond_lengths_ang": {"H": [1.84], "Ti": "2.75 to 2.93"}, "height_over_the_clean_face's_outermost_heavy_atom_ang": -0.1, "binding_energy_eV": {"r²SCAN": 453.6, "RPBE": 453.63, "PBEsol": 453.63}, "shifts": [{"from": "the substrate's own line", "eV": {"r²SCAN": -0.12, "RPBE": -0.1, "PBEsol": -0.11}, "initial-state_part_in_r²SCAN_eV": -0.03, "final-state_part_in_r²SCAN_eV": -0.09}], "in_r²SCAN": {"bader_charge_without_and_with_the_hole_e": [0.11, -0.53], "correction_for_the_hole's_images_already_included_eV": 0.0}}, {"line": "Ti 2p3/2", "atom": "Ti6", "which_is": "surface Ti bonded to 9 Ti, and to O of the species", "atoms_like_it_with_itself": 1, "bond_lengths_ang": {"Ti": "2.76 to 2.98", "species O": [1.99]}, "height_over_the_clean_face's_outermost_heavy_atom_ang": 0.0, "binding_energy_eV": {"r²SCAN": 453.79, "RPBE": 453.81, "PBEsol": 453.81}, "shifts": [{"from": "the substrate's own line", "eV": {"r²SCAN": 0.06, "RPBE": 0.07, "PBEsol": 0.08}, "initial-state_part_in_r²SCAN_eV": 0.17, "final-state_part_in_r²SCAN_eV": -0.11}], "in_r²SCAN": {"bader_charge_without_and_with_the_hole_e": [0.09, -0.56], "correction_for_the_hole's_images_already_included_eV": 0.0}}], "agreement_of_the_functionals": {"shifts_whose_sign_they_agree_on": 5, "shifts_whose_sign_they_disagree_on": 0, "other_shifts_within_0.1_eV_of_zero_in_one_or_more": 1, "their_mean_span": "0.12 eV, or 17% of the shifts' mean size"}, "clean_face's_top_atoms'_binding_energies_in_r²SCAN_eV": ["Ti bonded to 9 Ti, 0.0 Å deep: 453.67", "Ti bonded to 12 Ti, 2.2 Å deep: 453.67"], "structure": {"about": "In Å, with z along the outward normal. The atoms with lines are numbered, and the rest of the species and the slab's nearest atoms follow.", "cell_ang": [[11.71, 0.0, 0.0], [-5.855, 10.141, 0.0], [0.0, 0.0, 22.0]], "atoms": ["O1 0.00 0.00 0.00", "C2 0.15 0.03 1.44", "C3 -1.19 0.19 2.11", "Ti4 1.38 1.12 -1.19", "Ti5 0.01 3.67 -1.38", "Ti6 0.01 -1.50 -1.31", "H -1.85 -0.64 1.86", "H -1.67 1.13 1.80", "H -1.06 0.22 3.19", "H 0.82 0.87 1.68", "H 0.65 -0.90 1.74", "H 0.01 2.25 -0.20", "Ti -1.38 1.14 -1.16", "Ti -1.47 4.50 -3.55", "Ti 0.01 -3.13 -3.54", "Ti 0.00 1.93 -3.52", "Ti 1.49 4.50 -3.55", "Ti -1.46 -0.55 -3.46", "Ti 1.48 -0.56 -3.47", "Ti 2.88 1.93 -3.48", "Ti 1.47 -3.99 -1.33", "Ti -1.45 -3.99 -1.33", "Ti -1.45 6.18 -1.31", "Ti 1.47 6.17 -1.32", "Ti 2.93 3.66 -1.33", "Ti -2.92 3.66 -1.33", "Ti 4.34 1.08 -1.32", "Ti 2.97 -1.47 -1.37", "Ti -2.96 -1.47 -1.37"]}, "run_times": ["the ground state of a slab in VASP, in PBEsol and then RPBE and then r²SCAN (73 atoms): 2,846 s on 16 vCPUs (Intel Xeon).", "a core hole of a slab in VASP, in PBEsol and then RPBE and then r²SCAN, 6 runs (73 atoms): 4,260 to 5,580 s each on 16 vCPUs (AMD EPYC, Intel Xeon)."]}